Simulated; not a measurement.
{"film": "amorphous In–Ga–Zn oxide (In:Ga:Zn = 1:2:1)", "defect": "an oxygen vacancy", "series": "Oxygen vacancies in amorphous In–Ga–Zn oxide (In:Ga:Zn = 1:2:1), from site to site", "method": "Plane-wave PAW DFT in our DFT code, at the one k-point (¼, ¼, ¼) and at the film's own fixed lattice. r²SCAN found the structures, with the middle of a smooth cutoff at 330 eV in the searches and then at 540 eV. HSE06, DD-PBE0 and HISS are single points at those structures, at 510 eV. DD-PBE0 has 1/ε∞ = 0.287 of exact exchange, by the film's calculated ε∞, and HISS is a double range-separated hybrid. An even number of electrons was relaxed without spin, and then tested for a lower magnetic state in r²SCAN, but in the hybrids only at saddles with a narrow gap. \"HSE06, relaxed\" is no single point, but has each structure converged again in HSE06. At each charge DFT relaxed starting structures about the site, and for a full shell that stayed there a learned potential proposed more. The lowest form at the site was taken, which needn't be the lowest in the cell. Where hops were searched, it then settled, step by step, into any lower minimum that it reaches with its electrons kept, either over less than 0.2 eV or, if that minimum is no hop away, by a way no higher than its lowest hop. Values are for the settled form unless they say otherwise. A vacancy lies at that O site of the perfect film which is left over when all O are matched to those by the least movement, so it can move while trapped electrons stay on some of the same metals. An ionised one often settles at another site, and its main level then includes that move. Annealing, which wasn't done, would let an ionised one find lower sites and the glass close up further about it, and so raise its levels. A formation energy has the Fermi level at the conduction edge, counts O from ½O₂ and H from ½H₂ at rest, and has Kumagai and Oba's correction for a charge's images. A level (q/q′) is the Fermi level at which those charges tie. Levels are counted from the same method's conduction edge in the perfect cell, with its atoms at rest, so a negative one is in the gap and a positive one in the band. That edge is at Γ, from a 2×2×2 mesh. Electrons that spread over more than a quarter of the atoms are the band's, and give no value. Atoms' shares and charges, lengths and harmonic wavenumbers are r²SCAN's. A free energy adds the ideal gas and three modes for each atom that comes or goes, and no other change in the film's vibrations or edges. To see whether the glass itself had relaxed, each full shell's form was undone, with any missing O put back in the best of up to 25 holes. A form one hop away wasn't, and may include such a gain. It's the end of one of the lowest few hops, and others may end lower. In, Ga and Zn count as bonded to O within 2.65, 2.35 and 2.5 Å, and to H within 2.45, 2.2 and 2.25. A bond to O is broken or made if it passes that by 0.15 Å on both sides. Coordinates are in Å from the O, the vacant site, the H or the middle of two H.", "film's_making": "The film is modelled by 8 cubic, periodic and stoichiometric cells of 171 atoms, with no surface and no hydrogen of their own. A learned potential cooled each from a melt, at 10 K/ps from 1,900 to 700 K, at no pressure. r²SCAN relaxed the cells to zero pressure, though a cube keeps a shear stress of about 1 GPa, and aged them: it put a vacancy (neutral, and +2) or a proton at each O, or a hydride beside each metal atom, relaxed, undid that and relaxed again, and kept any form that was over 0.04 eV lower with no O–O or metal–metal bond. A wider search can still find lower ones. A sputtered or ALD film isn't made so, and its structure may differ.", "known_errors": "At 34 sites r²SCAN's search was repeated with twice the effort and another seed. Of their 60 forms, 49 kept their energy within 0.05 eV. Seven came out lower, by up to 0.4 eV (about 30% of r²SCAN's gap), and four higher, by up to 0.75. Forms in five compositions were relaxed again in cells eight times as large, in r²SCAN at the lower cutoff and with no new search. Some bare vacancies then gave their electrons to the band, and fell by 0.4 to 1.5 eV (30% of r²SCAN's gap or more), so the small cell can hold forms that a film wouldn't. They were all three neutral ones whose filled level lay within 0.3 eV of the conduction edge, three of 13 from there to 0.7, and seven of nine at +1 within 0.6, but none of 13 deeper forms. With electrons kept at the defect, 39 levels moved by 0.05 eV (root mean square; 4% of that gap), and 81 formation energies by 0.06, but 20 others, in which more than five atoms move over 0.5 Å, by 0.18 (15%). At the same structures, 16 r²SCAN levels differed in VASP by 0.04 eV, and 40 formation energies by 0.07 (root mean squares; 3 and 5% of the gap). From each method's conduction edge, 29 levels lay on average 0.57 eV higher in r²SCAN than in the RPA with G₀W₀'s edge, and 0.40 higher in HSE06 (19 and 14% of G₀W₀'s gap). DD-PBE0's and HISS's differed from the RPA's by 2 and 5% of it (root mean squares), though their gaps are 17% wider. Where the ionised vacancy barely stays at its site, how far it settles depends on the search. ", "lab_check": "We found no measured thermodynamic level or formation energy of this defect in an amorphous film, so those and their trends with composition are unchecked. In crystalline ZnO, each method makes the vacancy deep, with no stable +1 charge, as is observed. Its filled level's depth there was 32% (1.0 eV) less than its absorption peak's energy in HSE06, which misses our bar of 0.8 eV, and 9 to 11% less in DD-PBE0 and HISS. With no bar set, 53 neutral vacancies' filled levels in amorphous InGaZnO₄ were compared with the mean optical depths of states in two sorts of transistor, which were put down to vacancies only by comparison with DFT. On average HSE06's were 17 and 31% too shallow, DD-PBE0's 36 and 13% too deep, and HISS's within 15%. HSE06's gap of amorphous InGaZnO₄ is 21% under measured ones, and DD-PBE0's and HISS's are 8 to 9% over.", "cell": {"atoms": "In18 Ga36 Zn18 O99", "side_Å": 12.93, "film's_density_g/cm³": 5.66}, "site": "cell 8, site 113 (Ga2Zn), an O that was chosen at random, apart from its cell's others, but its defect then led to a lower form of the cell, in which it needn't be a typical one", "that_O_in_the_perfect_film": {"its_metals_(and_how_many_O_each_has)": "Ga at 1.83 Å (4 O), Zn at 1.90 Å (4 O), Ga at 1.98 Å (5 O)", "Bader_charge_e": -1.31, "electron's_potential_energy_over_the_mean_at_O_eV": -0.03, "atoms_within_3.5_Å_xyz": "O 0.00 0.00 0.00; Ga -0.32 1.13 -1.40; Zn -1.12 -1.54 0.10; Ga 0.52 0.15 1.91; O 2.24 0.82 1.20; O -1.11 -1.04 2.20; Ga 2.77 -0.52 0.05; O 0.76 2.62 -1.26; O -2.01 1.89 -1.25; O 2.40 -1.02 -1.65; O -3.02 -0.82 0.31; O -0.02 0.53 -3.12; O 2.22 -2.06 0.97; O 0.07 1.86 2.60"}, "cell's_gap_eV": {"r²SCAN": 1.63, "HSE06": 2.79, "DD-PBE0": 3.86, "HISS": 3.72, "HSE06, relaxed": 2.83}, "calculated_static_permittivity_in_the_correction": 12.2, "charges": [{"charge": "+2", "starting_structures": "28, of which 4 went to another place or bonding", "film's_change": {"furthest_move": "Ga by 1.23 Å", "move_over_0.5_Å": "1 Ga, 2 Zn and 3 O", "bonds_broken": "2 Ga–O and 2 Zn–O", "bonds_made": "2 Ga–O and 2 Zn–O"}, "atoms_within_3.5_Å_xyz": "O -0.95 -0.58 1.74; Zn -1.20 -1.68 0.22; Ga 0.66 0.23 2.19; O 2.17 0.70 1.18; O 1.02 2.36 -1.04; Ga 2.80 -0.64 0.07; O 2.23 -1.03 -1.60; Ga -0.38 2.08 -2.19; O -3.01 -0.84 0.30; O -2.07 1.92 -1.44; O 2.13 -2.11 1.04; O 0.27 1.97 2.71", "formation_energy_eV": {"r²SCAN": 4.37, "HSE06": 4.54, "DD-PBE0": 5.43, "HISS": 5.45, "HSE06, relaxed": 4.64}, "of_which_the_images'_correction_in_r²SCAN_eV": 0.31, "a_lower_form_one_hop_away": {"hop": "the vacancy moves", "barrier_in_r²SCAN_eV": 0.39, "formation_energy_eV": {"r²SCAN": 3.63, "HSE06": 3.9, "DD-PBE0": 4.85, "HISS": 5.0, "HSE06, relaxed": 3.97}}}, {"charge": "+1", "starting_structures": "5, of which 1 gave electrons to the conduction band", "trapped_electrons": {"of_the_highest_filled_level": "Ga with 3 O has 29% (and gains 0.50 e), Zn with 3 O has 16% (and gains 0.18 e)", "closest_of_those_metals": "Ga–Zn at 2.91 Å, against 3.17 in the perfect film"}, "film's_change": {"furthest_move": "Zn by 0.75 Å", "move_over_0.5_Å": "2 Zn and 1 O", "bonds_broken": "2 Zn–O", "bonds_made": "1 Zn–O"}, "trapped_electrons'_Kohn–Sham_level_eV": {"r²SCAN": -1.27, "HSE06": -1.97, "DD-PBE0": -2.96, "HISS": -2.66, "HSE06, relaxed": -1.9}, "formation_energy_eV": {"r²SCAN": 4.41, "HSE06": 4.46, "DD-PBE0": 4.95, "HISS": 5.14, "HSE06, relaxed": 4.49}, "of_which_the_images'_correction_in_r²SCAN_eV": 0.1}, {"charge": "0", "starting_structures": "31, of which 4 gave electrons to the conduction band", "trapped_electrons": {"of_the_highest_filled_level": "Ga with 3 O has 24% (and gains 0.75 e), Zn with 3 O has 20% (and gains 0.41 e)", "closest_of_those_metals": "Ga–Zn at 2.49 Å, against 3.17 in the perfect film"}, "film's_change": {"furthest_move": "Zn by 0.43 Å"}, "atoms_within_3.5_Å_xyz": "Zn -1.03 -1.25 -0.20; Ga -0.43 0.86 -1.38; Ga 0.58 0.16 2.20; O 2.07 0.68 1.16; O -0.99 -0.92 2.10; O 0.68 2.44 -1.22; Ga 2.76 -0.64 0.06; O 2.35 -1.08 -1.64; O -2.06 1.89 -1.28; O -3.00 -0.80 0.32; O 2.20 -2.14 1.02; O -0.02 0.58 -3.22; O 0.09 1.90 2.70; O -1.16 -3.18 -0.35", "trapped_electrons'_Kohn–Sham_level_eV": {"r²SCAN": -1.08, "HSE06": -1.74, "DD-PBE0": -2.69, "HISS": -2.3, "HSE06, relaxed": -1.78}, "formation_energy_eV": {"r²SCAN": 3.67, "HSE06": 3.53, "DD-PBE0": 3.62, "HISS": 4.0, "HSE06, relaxed": 3.53}}], "level_(+2/0)_from_the_conduction_edge_eV": {"r²SCAN": -0.35, "HSE06": -0.5, "DD-PBE0": -0.91, "HISS": -0.72, "HSE06, relaxed": -0.55}, "that_level_with_the_lower_forms_one_hop_away_eV": {"r²SCAN": 0.02, "HSE06": -0.18, "DD-PBE0": -0.62, "HISS": -0.5, "HSE06, relaxed": -0.22}, "stable_charge_at_the_conduction_edge,_before_any_hop": {"r²SCAN": "0", "HSE06": "0", "DD-PBE0": "0", "HISS": "0", "HSE06, relaxed": "0"}, "those_methods_agree_on_it": true, "levels_with_every_charge_at_the_chosen_site_eV": {"(+2/+1)": {"r²SCAN": 0.04, "HSE06": -0.08, "DD-PBE0": -0.48, "HISS": -0.32, "HSE06, relaxed": -0.14}, "(+1/0)": {"r²SCAN": -0.74, "HSE06": -0.93, "DD-PBE0": -1.34, "HISS": -1.13, "HSE06, relaxed": -0.97}}, "correlation_energy_U_there,_the_second_electron's_level_less_the_first's_eV": {"r²SCAN": -0.77, "HSE06": -0.85, "DD-PBE0": -0.86, "HISS": -0.81, "HSE06, relaxed": -0.82}, "notes": ["Adding this defect and undoing it lowered the cell by 0.98 eV in r²SCAN, so the search began again from the lower cell, in which the chosen O may have moved, and all values are counted from that.", "In r²SCAN, the other charge is the stable one after that hop."], "note_on_the_runs": "A run of rough relaxations has up to four, with the time of all and the steps of the longest.", "run_times": ["rough r²SCAN relaxations of a search, in our DFT code, 99 runs (170 to 171 atoms): 32 to 806 s each on 8 vCPUs (AMD EPYC, Intel Xeon).", "relaxations with a learned potential, and not DFT, 6 runs (170 atoms): 4 to 7 s each on one shared H100.", "r²SCAN relaxation and single point, in our DFT code, 7 runs (170 to 171 atoms): 155 to 434 s each on 8 vCPUs (AMD EPYC).", "single points in HSE06, DD-PBE0, HISS, with the search for lower states, in our DFT code, 4 runs (170 to 171 atoms): 36 to 129 s each on one H200.", "HSE06 relaxation and single point, in our DFT code, 4 runs (170 to 171 atoms): 21 to 61 s each on one H200.", "rough r²SCAN relaxations of a search, in our DFT code, 2 runs (170 atoms): 184 to 346 s each on 4 vCPUs (AMD EPYC, Intel Xeon).", "the molecule O₂ in each method, in our DFT code (2 atoms): 88 s on one H200.", "r²SCAN force constants by finite differences, in our DFT code (171 atoms): 226 s on 8 vCPUs (AMD EPYC).", "single points in r²SCAN, HSE06, DD-PBE0, HISS, with the search for lower states, in our DFT code (171 atoms): 119 s on one H200.", "single points in HSE06, with the search for lower states, in our DFT code (171 atoms): 48 s on one H200."]}